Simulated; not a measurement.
{"formula": "SrCaCl2F2", "space_group": "P4/nmm", "property": "effective masses", "method": {"name": "r²SCAN without spin–orbit coupling or phonons, as the bare bands' conductivity masses, averaged over each edge's carriers at 300 K", "program": "The DFT code and BoltzTraP2 26.3.1", "known_error": "We have no test on bands as narrow as its holes', whose masses depend strongly on the functional, and whose real carriers often hop as small polarons, while in our tests the electrons' masses of 12 semiconductors were 8% off HSE06's."}, "notes": ["A carrier's mass is the harmonic mean over directions.", "The distance to the next band is the least at one k-point, among the states within 0.1 eV of the edge.", "Spin–orbit coupling splits a degenerate valence top, and can make the holes' density-of-states mass lighter.", "Values are capped at 50 mₑ. A heavier mass is only rough, and the interpolation's noise can make it far too light.", "The remaining notes are on the crystal's structure and ground state.", "The gap of a halide in r²SCAN is typically 25 to 35% too narrow, by our tests."], "structure": {"origin_choice": 2, "cell": {"a": 4.01, "c": 13.769}, "sites": [["Sr", "2c", 0.25, 0.25, 0.1571], ["Ca", "2c", 0.25, 0.25, 0.6453], ["Cl", "2c", 0.25, 0.25, 0.4317], ["Cl", "2c", 0.25, 0.25, 0.9243], ["F", "4f", 0.75, 0.25, 0.2613]], "relaxed_in": "r²SCAN", "starting_structure": "a calculated one, made by putting other elements into a structure from the Materials Project or the Crystallography Open Database and relaxing it with the learned potential PET-OMat"}, "values": {"electron_mass_mₑ": 0.62, "electron_masses_by_direction_mₑ": {"in the ab plane": 0.49, "along c": 1.2}, "electron_density_of_states_mass_mₑ": 0.65, "effective_density_of_conduction_states_at_300_K_per_cm3": 1.3e+19, "conduction_bottom_at": "Γ", "distance_to_the_next_conduction_band_eV": 0.27, "hole_mass_mₑ": 3.8, "hole_masses_by_direction_mₑ": {"in the ab plane": 2.6, "along c": "over 50"}, "hole_density_of_states_mass_mₑ": 6.4, "effective_density_of_valence_states_at_300_K_per_cm3": 4e+20, "valence_top_at": "Γ", "distance_to_the_next_valence_band_eV": 0.0}, "ground_state": {"method": "r²SCAN", "program": "dft", "energy_above_hull_meV_per_atom": 11, "magnetic_order": "none"}, "notes_on_the_results": {"notes": ["Holes, whose edge lies at Γ: 2.57 mₑ in the ab plane and 430 along c, with a harmonic mean of 3.84. Their density-of-states mass, with all bands and valleys, is 6.38 mₑ. Two bands meet at the edge, to within 5 meV."]}, "run_times": {"this_property": ["r²SCAN single point with band energies, 2 runs (12 atoms, 50 k-points): 17 s (bands at 40 k-points) and 17 s (bands at 1 k-point) on 4 vCPUs (Intel Xeon).", "r²SCAN single point with band energies, 4 runs (12 atoms, 50 k-points): from 12 s (bands at 124 k-points) to 25 s (bands at 320 k-points) on 16 vCPUs (Intel Xeon), summing to 64 s.", "BoltzTraP2, band interpolation and Boltzmann transport (12 atoms, 5 bands, 326 irreducible k-points): 4 s on 4 vCPUs (Intel Xeon).", "Together these used 20 vCPU-minutes."]}}